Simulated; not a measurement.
{"formula": "Ba2In", "space_group": "I4/mmm", "property": "electric field gradients and quadrupole couplings", "method": {"name": "r²SCAN", "program": "dft", "known_error": "These runs use the DFT code's usual PAW data, as the ground state did."}, "notes": ["The gradients are for atoms at rest. Vzz is the tensor's principal value of largest size. A coupling is the size of eQVzz/h, for the isotope's tabulated quadrupole moment Q (Stone, IAEA, INDC(NDS)-0833, 2021).", "Spin–orbit coupling is left out, which can move the gradients at and beside In. In our tests it moved some heavy elements' by next to nothing, and Bi's in Bi₂Se₃ by over half.", "The gradients are those of the magnetic state, whose order, uneven filling of the orbitals or slight distortion can give a site a gradient or an asymmetry that the structure's symmetry forbids. Where it makes a site's atoms differ, the largest is given. An NQR line leaves out the hyperfine field of that order, which would split it."], "caution": "Some of these results are doubtful; see the notes after them.", "values": {"sites": {"Ba": {"Vzz_1e21_V_per_m2": 2.69, "asymmetry": 0.14, "isotope": "137Ba", "quadrupole_coupling_size_MHz": 15.4, "highest_NQR_line_MHz": 7.71}, "In": {"Vzz_1e21_V_per_m2": -5.15, "asymmetry": 0.04, "Vzz_axis": "along c", "isotope": "115In", "quadrupole_coupling_size_MHz": 96.1, "highest_NQR_line_MHz": 16.0}}}, "structure": {"cell": {"a": 4.311, "c": 15.74}, "sites": [["Ba", "4e", 0, 0, 0.3733], ["In", "2a", 0, 0, 0]], "relaxed_in": "r²SCAN", "starting_structure": "a calculated one from the Alexandria database"}, "ground_state": {"method": "r²SCAN", "program": "dft", "energy_above_hull_meV_per_atom": 25, "magnetic_order": "antiferromagnetic"}, "notes_on_the_results": {"notes": ["At Ba, a coarser mesh of k-points may change the gradient by up to a quarter, or by 0.04 × 10²¹ V/m² where it is small.", "The remaining notes are on the crystal's structure and ground state.", "Another structure of this formula, one from the Materials Project in space group Pnma, lies 15 meV per atom below the crystal.", "Only some starts reach its moments, and DFT often gives such a metal moments that the real one lacks, so this one's may not be real."]}, "run_times": {"this_property": ["r²SCAN single point with electric field gradients (6 atoms, 1,440 k-points, spin-polarised): 59 s on 16 vCPUs (Intel Xeon).", "r²SCAN single point with electric field gradients on a coarser k-mesh as a check (6 atoms, 672 k-points, spin-polarised): 2.4 min on 4 vCPUs (Intel Xeon).", "Together these used 25 vCPU-minutes."]}}